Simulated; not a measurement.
{"formula": "NaCuZrS3", "space_group": "Cmcm", "property": "point defect", "of": {"defect": "Zr vacancy"}, "method": {"name": "HSE06 supercell at one k-point, with the atoms held where r²SCAN left them after a search in PBEsol, and corrected for its size", "program": "VASP 6.6.1, with our DFT code for the band gap and the permittivities, and pydefect 0.10.1 for the correction"}, "notes": ["Charges from +2 to −4 were calculated, in a supercell of 60 atoms whose images lie 9.8 Å apart. There, at one mean-value k-point, away from Γ, VASP relaxed 40 defect structures with PBEsol, and then, with r²SCAN, the best at each charge that the defect held. A relaxation stops, often at its first step in the second functional, once it is predicted to gain under 4 meV more in the first or 8 meV in the second, and that gain is counted. One that runs out of steps may have up to 50 meV left. The size correction (after Kumagai and Oba) uses a static permittivity of 10 to 69 by axis.", "VASP then ran HSE06 on six of the defect's structures and on the perfect cell, with the atoms held. Those are the states that were stable in r²SCAN or might become so, and the hybrid hasn't tested any other charge. The valence-band top is the perfect cell's highest level, moved by r²SCAN's step from its k-point to the true top, and the gap of 1.4 eV is HSE06's by our DFT code.", "At a charge of −2 or above, the vacancy's holes can bond the anions around it in many ways. So further starting structures brought those anions together, or moved one towards the empty site. The most promising new structures, if any, were also relaxed in r²SCAN, and count where it finds them clearly lower. A still lower one isn't ruled out.", "Only the nearest neighbours are listed, so longer bonds may be left out.", "The remaining notes are on the crystal's structure and ground state.", "r²SCAN puts Cu's and Ag's filled d levels too high, so such a compound's gap is typically 0.6 to 1.1 eV too narrow, and can close."], "caution": "Some of these results are doubtful; see the notes after them.", "structure": {"cell": {"a": 3.704, "b": 12.969, "c": 9.782}, "sites": [["Na", "4c", 0, 0.2501, 0.25], ["Cu", "4c", 0, 0.5302, 0.25], ["Zr", "4a", 0, 0, 0], ["S", "4c", 0, 0.9229, 0.25], ["S", "8f", 0, 0.3693, 0.5604]], "relaxed_in": "r²SCAN", "starting_structure": "a calculated one from the Materials Project"}, "values": {"host_band_gap_eV": 1.4, "stable_charges": null, "transition_levels": [{"charges": "0/-4", "above_valence_band_eV": null, "below_conduction_band_eV": null}]}, "ground_state": {"method": "r²SCAN", "program": "our DFT code", "energy_above_hull_meV_per_atom": 0, "magnetic_order": "none"}, "notes_on_the_results": {"notes": ["The study in r²SCAN has these doubts. The closed shell at a charge of −2 came out unstable beside a stable open one, from whose structure it wasn't started. So a lower form or spin of it may have been missed, and its energy and levels aren't settled. That charge may be the lowest in mid-gap, so the energy there isn't settled. The hybrid ran only on its structures, so a level beside a charge of −2 isn't settled here either.", "As the Fermi level rises through the gap, the defect's charge seems to go from 0 to −4. (0/−4) isn't settled, and came out 0.57 eV above the valence-band top and 0.83 eV below the conduction-band bottom. It takes more than one electron at once (negative U), and there the charge −1 lies 0.31 eV higher, −2 lies 0.12 eV higher and −3 lies 0.07 eV higher. No positive state was found to be stable in the gap.", "Counting from the valence-band top, the study from r²SCAN's energies, in the same gap, has (0/−3) at 0.43 eV; (−3/−4) at 0.76 eV. Not all of that study's levels are settled.", "At a charge of −4, its 6 nearest S (at first 2.58 to 2.64 Å away) move about 0.2 Å outwards, and its 4 nearest Cu (at first 3.09 Å away) move by under 0.05 Å on average. At a charge of 0, one S atom nearby moves 1.9 Å towards the site, and then has 2 S at 2.10 Å."], "on_the_method": {"known_error": "This sort of defect wasn't checked systematically, but donors' levels deeper than 0.1 eV were 0.3 eV from measured ones on average, and anion vacancies' 0.5 eV."}}, "run_times": {"this_property": ["Our DFT code, r²SCAN single point (12 atoms, 48 k-points): 5 s on 4 vCPUs (AMD EPYC).", "Our DFT code, HSE06 single point with band energies (12 atoms, 96 k-points, bands at 1 k-point): 95 s on 16 vCPUs (AMD EPYC).", "Our DFT code, r²SCAN single point with band energies (12 atoms, 96 k-points, bands at 4 k-points): 12 s on 4 vCPUs (AMD EPYC).", "Our DFT code, r²SCAN DFPT Γ-point phonons, permittivity and Born charges with their ground state (12 atoms, 120 k-points, 675-point k-mesh for the density and further k-points of its own for the field's response): 2.2 min on 16 vCPUs (AMD EPYC).", "pydefect, finite-size charge corrections, 48 runs: 2 to 7 s each on 4 vCPUs, summing to 2.2 min.", "Its runs, timed or not, include those on the perfect crystal, and the semilocal search for the defect's structures."]}}